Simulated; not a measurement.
{"formula": "Y4Cu3Zn", "space_group": "Pmmm", "property": "plasma frequency and Fermi velocity", "method": {"name": "r²SCAN", "program": "The DFT code and BoltzTraP2 26.3.1", "known_error": "In our tests on 28 metals, its plasma frequencies missed the measured ones by 13% in the median and were mostly too high, most of all in the magnets Fe and FeSn, at 1.7 and 2.6 times the measured."}, "notes": ["BoltzTraP2 interpolated the bands from 1400 irreducible k-points. The sums over the Fermi surface are at 300 K, without spin–orbit coupling. The plasma frequency is Drude's, unscreened. All electrons are taken to have one mean free path λ, which isn't calculated. Correlations that make electrons heavier are left out."], "values": {"plasma_frequency_eV": 4.13, "rms_fermi_velocity_1e5_m_per_s": 5.01, "resistivity_times_mean_free_path_1e-16_ohm_m2": 15.2, "lowest_plasma_frequency_eV": 3.83, "highest_plasma_frequency_eV": 4.58, "resistivity_times_mean_free_path_along_best_axis_1e-16_ohm_m2": 12.1, "resistivity_times_mean_free_path_along_worst_axis_1e-16_ohm_m2": 18.3}, "structure": {"cell": {"a": 3.498, "b": 4.928, "c": 9.84}, "sites": [["Y", "1a", 0, 0, 0], ["Y", "1c", 0, 0, 0.5], ["Y", "2r", 0, 0.5, 0.245], ["Cu", "1f", 0.5, 0.5, 0], ["Cu", "2s", 0.5, 0, 0.2526], ["Zn", "1h", 0.5, 0.5, 0.5]], "relaxed_in": "r²SCAN", "starting_structure": "a calculated one from the Alexandria database"}, "ground_state": {"method": "r²SCAN", "program": "dft", "energy_above_hull_meV_per_atom": 18, "magnetic_order": "none"}, "notes_on_the_results": {"notes": ["The plasma frequency is 4.58 eV along a, 3.93 along b and 3.83 along c, with a root mean square of 4.13. On their own k-mesh, these sums have 0.55 states per eV and atom at the Fermi level.", "The resistivity times λ is 12.1 × 10⁻¹⁶ Ω m² along a, 16.6 along b and 18.3 along c, with a harmonic mean of 15.2."]}, "run_times": {"this_property": ["r²SCAN single point with band energies (8 atoms, 252 k-points, bands at 88 k-points): 15 s on 4 vCPUs (AMD EPYC).", "r²SCAN single point with band energies, 6 runs (8 atoms, 252 k-points): from 11 s (bands at 216 k-points) to 25 s (bands at 1,400 k-points) on 16 vCPUs (AMD EPYC), summing to 89 s.", "BoltzTraP2, band interpolation and Boltzmann transport, 4 runs (8 atoms, 8 bands): from 5 s (88 irreducible k-points) to 13 s (1,400 irreducible k-points) on 4 vCPUs (Intel Xeon), summing to 30 s.", "Together these used 27 vCPU-minutes."]}}